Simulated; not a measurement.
{"formula": "MnFeCl5", "space_group": "C2/c", "property": "orbital make-up of the electronic states", "method": {"name": "r²SCAN+U+rVV10 (U = 1.7 eV on Mn and 2.5 eV on Fe), with Löwdin's projections of the states", "program": "our DFT code", "known_error": "In our tests on eleven compounds of Cr to Ni, VASP's U, which acts on other orbitals than our DFT code's, gave the d states 1 to 9 points more of the valence edge, in one made the lowest empty state another band's, and moved the d states' centre up by up to 0.4 eV and the anion's p down by up to 0.6 in the five where those were compared, while another choice of orbitals often changes a share by 10 to 60% of itself."}, "notes": ["Our DFT code projects the states on free atoms' orbitals, made orthogonal by Löwdin's method, and our own script averages over energy, so counts and shares are approximate.", "A shell's centre is the mean energy of the middle 80% of its filled states, over all its element's atoms, and its marks are the means around their 10% and 90% points. Its count includes its share of the bonds, so a formally empty shell has one too.", "Energies are from the valence-band top, and states are counted down to −12 eV, or −17 for Cl 3p. A shell may have gaps between its marks, so its centre is a mean and needn't be a level. Weight in a distant band can pull a mark far out, and the centre too.", "The U lowers the filled states of the shell that it acts on and raises the empty ones, so these figures depend on its size.", "The shares of the highest filled and the lowest empty state are means over any states that are degenerate with them. Those within 0.3 eV can differ, since a flatter band nearby can outweigh that state.", "The rest of the states lies in shells that aren't named, such as most elements' outer s, or in no orbital, as between the atoms. Most metals' empty p shells aren't projected on, so their neighbours' counts and shares take in part of that weight.", "The remaining notes are on the crystal's structure and ground state.", "In our tests on five chlorides and bromides, the gap in r²SCAN with a U was up to 1.5 eV too narrow.", "r²SCAN+U+rVV10 can choose the wrong magnetic order, or give one to a crystal that really has none."], "values": {"filled_shells": {"Mn 3d": {"electrons_per_atom": 5.2, "centre_eV": -3.36, "lower_mark_eV": -4.8, "upper_mark_eV": -1.3}, "Fe 3d": {"electrons_per_atom": 5.9, "centre_eV": -6.47, "lower_mark_eV": -7.3, "upper_mark_eV": -2.5}, "Cl 3p": {"electrons_per_atom": 5.6, "centre_eV": -2.81, "lower_mark_eV": -4.9, "upper_mark_eV": -1.3}}, "shares_within_0.3_eV_of_the_valence_band_top_percent": {"Cl 3p": 55, "Mn 3d": 33, "Fe 3d": 6, "the rest": 5}, "shares_within_0.3_eV_of_the_conduction_band_bottom_percent": {"Fe 3d": 81, "Cl 3p": 15, "Mn 3d": 1, "the rest": 3}, "shares_of_the_highest_filled_state_percent": {"Cl 3p": 60, "Mn 3d": 31, "Fe 3d": 5, "the rest": 4}, "shares_of_the_lowest_empty_state_percent": {"Fe 3d": 81, "Cl 3p": 8, "Mn 3d": 1, "the rest": 9}}, "structure": {"cell": {"a": 9.672, "b": 9.164, "c": 9.34, "beta": 118.78}, "sites": [["Mn", "4a", 0, 0, 0], ["Fe", "4e", 0, 0.4039, 0.25], ["Cl", "4e", 0, 0.9253, 0.25], ["Cl", "8f", 0.0336, 0.273, 0.4632], ["Cl", "8f", 0.2047, 0.4472, 0.8407]], "relaxed_in": "r²SCAN+U+rVV10 (U = 1.7 eV on Mn and 2.5 eV on Fe)", "starting_structure": "a calculated one from the Alexandria database"}, "ground_state": {"method": "r²SCAN+U+rVV10", "program": "our DFT code", "energy_above_hull_meV_per_atom": 70, "magnetic_order": "ferrimagnetic"}, "run_times": {"this_property": ["Our DFT code, r²SCAN+U+rVV10 single point with density of states (14 atoms, 48 k-points, 567-point k-mesh for the density of states, spin-polarised): 1.9 min on 16 vCPUs (Intel Xeon)."]}}